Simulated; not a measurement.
{"material": "amorphous SiO₂/largely crystalline HfO₂ with an oxide layer of 75% Sc and 25% Ag", "family": "dipole layers between amorphous silica and largely crystalline hafnia", "design": {"dopant": "Sc", "codopant": "Ag", "share": 25}, "added_cations_1e14_per_cm2": {"Ag": 1.81, "Sc": 5.44}, "method": "Learned potentials made this structure. NEP89 quenched the two films, and PET-MAD relaxed them, and then, with every mass set to 25 u, melted the middle of the stack at 5000 K, held it at 3200 K for 4.5 ps, cooled it to 1400 K in 9 ps and then to 100 K, and relaxed it. r²SCAN at 500 eV (PAW, Γ point, dipole correction) then relaxed it for up to 12 steps, towards 0.12 eV/Å. Atoms tagged 0 stayed where the potentials put them, and those tagged 2 moved as one body. The undoped stacks' and crystalline oxides' values were calculated beforehand in the DFT code, with the same PAW files. A threshold shift is the vacuum step of a blank, which is the same stack with a layer of HfO₂, less this stack's.", "check_against_measurements": "This method missed its check: for six elements, differences between mean shifts were 0.32 V off, where 0.25 was allowed and predicting no change gives 0.44. That supports a large change's direction, and not its size. The other quantities are unchecked. No measured shift was compared for Ag. Measured with Sc alone, in other stacks: −0.05 V for a whole film of its oxide, with fixed charge taken out (Adachi et al., ECS Transactions 11(4), 157, 2007).", "limits": "There is no silicon channel, gate metal or fixed charge, and the layer was put at the interface by hand. The potentials have no explicit long-range electrostatics. PET-MAD's energies favour large dipoles more than r²SCAN's do, so it probably exaggerates differences between layers. The slab's free faces can set its gap. The melt's height is fixed by an assumed volume for each oxide, which the added thickness mostly repeats.", "note": "This is one small glass. Its step scatters from glass to glass by 0.6 to 1.2 V, depending on the layer, so only the mean of many is a prediction. A state's shares are as the DFT code divides it among the atoms, and another division would give other shares.", "zero_of_the_shifts": "The blank only adds HfO₂ to HfO₂, which should shift nothing, yet its vacuum step lies 0.26 ± 0.05 V from that of the stack with no layer, for an unknown cause. So the zero of these shifts is unsure by about that much, and those from the blank were mostly more negative than the measured ones.", "threshold_shift_of_all_cells_V": {"mean": -0.388, "standard_error": 0.074, "cells": 125, "mean_from_the_stack_with_no_layer": -0.122}, "r2SCAN": {"vacuum_step_hafnia_less_silica_eV": -2.743, "slab_gap_eV": 3.026, "highest_filled_state_shares": {"O": 0.94, "Si": 0.02, "Hf": 0.0, "Ag": 0.0, "Sc": 0.04}, "lowest_empty_state_shares": {"O": 0.4, "Si": 0.0, "Hf": 0.6, "Ag": 0.0, "Sc": 0.0}, "threshold_shift_V": 1.118, "largest_force_left_eV_per_angstrom": 0.241, "dopants": {"Ag": {"effective_coordination_number": 4.92, "oxygen_bond_angstrom": 2.579, "share_of_its_oxygens_on_Si": 1.0, "share_of_its_oxygens_on_Hf": 0.18}, "Sc": {"effective_coordination_number": 4.67, "oxygen_bond_angstrom": 2.061, "share_of_its_oxygens_on_Si": 0.52, "share_of_its_oxygens_on_Hf": 0.56}}, "Si_O_Si_bridges": 38, "oxygens_on_one_Si": 20, "O_O_bonds": 0}, "structure_from_the_learned_potentials": {"cell_angstrom": [10.5, 10.5, 29.0], "elements": "O Si O O O O O O O O O O O Si Si Si O O Si Si O O O O Si Si O Si Si O Si O Si O O O O Si O Si Si O O O Si O O O O O Si O O O O O O O Si O Si O Si O O Si Si Si Si O O O O Hf O O O Hf O O O Hf O O Hf O O Hf Hf O O Hf O O O O Hf O O O O Hf Hf O Hf O Hf Hf O Hf O O O Hf O O Hf O O Hf O O O Hf Hf O Hf O O O O Hf Hf O O Hf O O O O O Hf O O Ag Sc O Sc O O Ag O O Sc Sc Sc O O O O O Sc", "tags": "100110001110111100110010000011100110110001111101011010011110000111001100121121222111221122211111122121222221211212221121221121112212211221112221111111111111111111", "positions_angstrom": [[1.522, 0.307, 15.125], [8.002, 7.991, 6.218], [7.133, 3.147, 7.589], [7.989, 6.535, 9.629], [7.619, 3.455, 12.129], [8.863, 3.274, 5.681], [6.727, 7.056, 5.832], [1.797, 2.548, 8.668], [9.943, 6.235, 12.261], [4.956, 3.51, 11.853], [1.297, 6.675, 10.635], [3.029, 1.208, 6.754], [8.566, 8.792, 14.161], [6.37, 10.268, 11.908], [7.908, 2.172, 13.106], [4.04, 4.894, 12.108], [7.755, 9.486, 5.556], [6.931, 1.698, 5.332], [6.42, 3.543, 11.057], [2.168, 9.282, 15.199], [6.109, 5.636, 7.964], [7.339, 0.576, 7.693], [0.298, 3.356, 10.678], [2.779, 5.827, 8.57], [5.842, 5.8, 6.377], [6.678, 1.872, 8.46], [9.803, 2.257, 8.137], [6.895, 0.259, 6.134], [4.595, 8.944, 9.683], [3.212, 8.186, 10.035], [1.516, 2.012, 15.185], [10.271, 7.116, 8.349], [10.006, 3.238, 6.818], [8.288, 2.898, 14.521], [6.494, 1.212, 12.81], [5.298, 10.439, 6.136], [6.278, 4.998, 10.408], [7.029, 9.023, 14.488], [10.113, 4.796, 7.264], [2.876, 5.554, 6.97], [8.895, 7.682, 9.008], [6.757, 2.319, 10.018], [6.856, 10.282, 15.524], [5.115, 9.984, 10.858], [7.145, 10.107, 17.131], [7.721, 10.014, 11.134], [8.03, 8.326, 7.803], [3.813, 5.746, 10.769], [1.516, 6.285, 6.385], [4.835, 5.912, 13.091], [0.078, 7.432, 11.374], [4.183, 9.732, 8.302], [6.25, 7.758, 15.218], [0.881, 2.665, 6.169], [4.234, 6.1, 6.246], [9.623, 8.34, 10.317], [2.627, 4.464, 12.679], [2.995, 2.545, 15.727], [2.755, 6.633, 9.963], [3.01, 3.944, 6.777], [10.464, 6.344, 6.926], [6.355, 4.455, 5.562], [4.367, 0.51, 7.34], [8.119, 8.79, 17.286], [1.044, 2.562, 13.758], [6.423, 6.248, 9.41], [2.219, 2.569, 7.088], [7.271, 3.165, 5.976], [0.367, 2.256, 9.478], [5.658, 7.686, 9.567], [9.401, 7.14, 5.919], [5.075, 1.674, 8.242], [1.004, 8.087, 15.332], [9.036, 9.968, 23.24], [3.478, 6.419, 15.635], [3.821, 6.864, 19.917], [5.535, 8.504, 21.846], [8.966, 1.021, 19.483], [2.036, 0.727, 21.66], [2.036, 3.252, 21.848], [7.286, 0.761, 23.616], [6.976, 3.188, 18.21], [0.428, 5.319, 14.571], [3.77, 1.736, 19.99], [7.285, 7.385, 22.136], [3.784, 6.012, 23.607], [5.19, 4.292, 18.402], [5.696, 5.901, 19.517], [2.036, 9.969, 23.241], [3.787, 8.82, 23.667], [9.034, 0.721, 21.657], [1.908, 0.436, 19.57], [0.372, 1.866, 20.015], [6.073, 9.188, 13.162], [10.442, 9.975, 19.176], [0.416, 4.574, 19.866], [3.945, 8.249, 17.986], [3.786, 0.762, 23.611], [2.036, 8.502, 21.849], [5.73, 9.754, 17.914], [5.536, 5.978, 21.655], [4.447, 7.376, 14.302], [3.786, 2.137, 22.14], [9.036, 3.247, 21.851], [5.536, 4.721, 23.236], [7.283, 3.571, 23.666], [3.784, 7.388, 22.138], [8.957, 8.416, 19.182], [7.285, 8.819, 23.663], [9.372, 4.328, 15.582], [2.033, 1.656, 18.054], [0.287, 3.568, 23.666], [2.439, 4.344, 18.385], [5.537, 9.97, 23.24], [9.037, 8.498, 21.848], [0.283, 6.01, 23.616], [9.102, 5.349, 19.653], [7.265, 4.568, 19.747], [9.039, 5.971, 21.655], [5.411, 0.574, 19.505], [2.03, 5.976, 21.657], [3.786, 3.571, 23.666], [5.438, 1.825, 17.893], [1.89, 5.985, 19.506], [0.285, 7.382, 22.141], [3.581, 9.706, 19.368], [0.647, 3.234, 18.229], [7.945, 0.97, 17.604], [0.286, 8.818, 23.668], [7.285, 6.012, 23.608], [9.138, 1.209, 12.745], [2.035, 4.72, 23.239], [7.284, 2.134, 22.142], [0.12, 7.172, 20.014], [7.085, 1.899, 19.996], [0.286, 2.133, 22.14], [5.536, 3.254, 21.846], [0.16, 4.92, 17.138], [2.155, 7.183, 17.935], [3.178, 9.26, 16.487], [5.538, 0.728, 21.659], [9.036, 4.719, 23.24], [0.284, 0.759, 23.612], [7.73, 9.9, 19.722], [4.357, 2.367, 13.903], [9.681, 10.28, 11.453], [8.632, 6.194, 15.173], [3.722, 2.879, 17.724], [0.147, 0.787, 10.114], [0.277, 8.647, 12.434], [9.596, 0.36, 14.894], [8.892, 6.612, 18.14], [7.637, 4.51, 16.824], [0.736, 4.105, 12.481], [1.564, 6.195, 16.107], [7.461, 6.672, 16.687], [3.128, 8.837, 13.959], [0.295, 2.511, 16.226], [5.612, 7.023, 17.862], [7.409, 7.164, 20.075], [9.089, 3.076, 18.647], [9.965, 7.279, 14.037]]}, "structure_after_r2SCAN": {"cell_angstrom": [10.5, 10.5, 29.0], "elements": "O Si O O O O O O O O O O O Si Si Si O O Si Si O O O O Si Si O Si Si O Si O Si O O O O Si O Si Si O O O Si O O O O O Si O O O O O O O Si O Si O Si O O Si Si Si Si O O O O Hf O O O Hf O O O Hf O O Hf O O Hf Hf O O Hf O O O O Hf O O O O Hf Hf O Hf O Hf Hf O Hf O O O Hf O O Hf O O Hf O O O Hf Hf O Hf O O O O Hf Hf O O Hf O O O O O Hf O O Ag Sc O Sc O O Ag O O Sc Sc Sc O O O O O Sc", "tags": "100110001110111100110010000011100110110001111101011010011110000111001100121121222111221122211111122121222221211212221121221121112212211221112221111111111111111111", "positions_angstrom": [[1.133, -0.44, 15.175], [8.002, 7.991, 6.218], [7.133, 3.147, 7.589], [7.978, 6.531, 9.629], [7.239, 3.335, 12.29], [8.863, 3.274, 5.681], [6.727, 7.056, 5.832], [1.797, 2.548, 8.668], [9.638, 6.279, 12.165], [4.704, 3.252, 11.485], [1.172, 6.713, 10.692], [3.029, 1.208, 6.754], [8.177, 8.34, 14.269], [6.25, 9.986, 11.893], [7.621, 1.923, 13.014], [3.765, 4.512, 11.995], [7.755, 9.486, 5.556], [6.931, 1.698, 5.332], [6.264, 3.477, 11.004], [1.753, 8.546, 15.102], [6.109, 5.636, 7.964], [7.339, 0.576, 7.693], [0.19, 3.168, 10.674], [2.779, 5.827, 8.57], [5.842, 5.8, 6.377], [6.678, 1.872, 8.46], [9.803, 2.257, 8.137], [6.895, 0.259, 6.134], [4.524, 8.868, 9.642], [3.136, 8.125, 9.99], [1.208, 1.245, 15.214], [10.271, 7.116, 8.349], [10.006, 3.238, 6.818], [7.916, 2.301, 14.569], [6.317, 0.911, 12.774], [5.298, 10.439, 6.136], [6.213, 4.984, 10.445], [6.598, 8.511, 14.434], [10.113, 4.796, 7.264], [2.876, 5.554, 6.97], [8.895, 7.682, 9.008], [6.822, 2.302, 10.011], [6.296, 9.667, 15.542], [5.028, 9.893, 10.813], [6.616, 9.375, 17.109], [7.66, 9.775, 11.224], [8.03, 8.326, 7.803], [3.544, 5.674, 10.923], [1.516, 6.285, 6.385], [4.577, 5.268, 13.18], [-0.053, 7.463, 11.428], [4.183, 9.732, 8.302], [5.852, 7.172, 15.081], [0.881, 2.665, 6.169], [4.234, 6.1, 6.246], [9.608, 8.374, 10.287], [2.407, 3.91, 12.579], [2.614, 1.812, 15.846], [2.615, 6.593, 9.989], [3.01, 3.944, 6.777], [10.464, 6.344, 6.926], [6.355, 4.455, 5.562], [4.367, 0.51, 7.34], [7.59, 8.056, 17.253], [1.063, 1.734, 13.692], [6.414, 6.219, 9.42], [2.219, 2.569, 7.088], [7.271, 3.165, 5.976], [0.364, 2.152, 9.426], [5.595, 7.619, 9.579], [9.401, 7.14, 5.919], [5.075, 1.674, 8.242], [0.588, 7.365, 15.263], [8.5, 9.136, 23.19], [3.033, 5.649, 15.614], [3.302, 6.062, 19.867], [5.0, 7.673, 21.797], [8.441, 0.247, 19.443], [1.5, -0.104, 21.61], [1.501, 2.421, 21.798], [6.75, -0.07, 23.566], [6.492, 2.439, 18.118], [-0.019, 4.529, 14.415], [3.252, 0.936, 19.941], [6.749, 6.554, 22.086], [3.248, 5.181, 23.558], [4.688, 3.512, 18.353], [5.178, 5.108, 19.45], [1.5, 9.138, 23.191], [3.251, 7.988, 23.618], [8.498, -0.11, 21.607], [1.355, -0.381, 19.516], [-0.162, 1.08, 19.971], [5.841, 8.848, 13.047], [9.913, 9.18, 19.139], [-0.13, 3.795, 19.798], [3.441, 7.45, 17.944], [3.25, -0.07, 23.561], [1.5, 7.671, 21.799], [5.219, 8.97, 17.899], [5.001, 5.147, 21.605], [4.012, 6.69, 14.35], [3.25, 1.306, 22.091], [8.5, 2.416, 21.802], [5.0, 3.89, 23.187], [6.747, 2.74, 23.616], [3.248, 6.557, 22.088], [8.428, 7.644, 19.136], [6.749, 7.988, 23.613], [8.939, 3.733, 15.556], [1.482, 0.846, 18.025], [-0.249, 2.737, 23.616], [1.944, 3.524, 18.455], [5.001, 9.139, 23.19], [8.502, 7.667, 21.798], [-0.253, 5.178, 23.566], [8.567, 4.575, 19.585], [6.745, 3.773, 19.696], [8.503, 5.14, 21.606], [4.916, -0.212, 19.46], [1.494, 5.145, 21.608], [3.25, 2.74, 23.616], [4.967, 1.039, 17.876], [1.353, 5.194, 19.442], [-0.251, 6.551, 22.092], [3.022, 8.907, 19.301], [0.157, 2.454, 18.166], [7.442, 0.212, 17.602], [-0.25, 7.987, 23.618], [6.749, 5.181, 23.558], [9.016, 1.308, 12.515], [1.5, 3.889, 23.19], [6.749, 1.303, 22.092], [-0.421, 6.382, 19.971], [6.581, 1.125, 19.959], [-0.25, 1.302, 22.09], [5.0, 2.422, 21.796], [-0.234, 4.201, 17.085], [1.653, 6.387, 17.867], [2.808, 8.41, 16.361], [5.002, -0.104, 21.609], [8.5, 3.888, 23.19], [-0.252, -0.072, 23.562], [7.2, 9.121, 19.689], [3.678, 1.988, 13.589], [9.628, 10.24, 11.374], [8.26, 5.601, 15.161], [3.24, 2.072, 17.788], [0.185, 0.661, 10.019], [0.078, 8.664, 12.512], [9.122, -0.061, 14.659], [8.382, 5.858, 18.079], [7.132, 3.839, 16.784], [0.544, 3.343, 12.574], [1.12, 5.457, 16.0], [6.968, 5.995, 16.612], [2.7, 8.096, 13.852], [-0.097, 1.806, 16.099], [5.113, 6.24, 17.798], [6.888, 6.364, 20.021], [8.593, 2.325, 18.551], [9.474, 6.817, 14.013]]}, "run_times": ["melt and quench of 2 cells with the learned potential PET-MAD, 64 runs (162 atoms): 1,986 to 4,595 s each on 4 vCPUs (AMD EPYC, Intel Xeon).", "r²SCAN relaxation, 125 runs (162 atoms): 136 to 668 s each on 16 vCPUs (AMD EPYC, Intel Xeon).", "HSE06 single point, 4 runs (162 atoms): 524 to 683 s each on 16 vCPUs (AMD EPYC)."]}